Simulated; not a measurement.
{"formula": "Cs2NaErF6", "space_group": "Fm-3m", "property": "Seebeck coefficient against doping and temperature", "of": {"carriers": "electrons"}, "method": {"name": "Boltzmann equation at a constant relaxation time, on r²SCAN's bands with spin–orbit coupling", "program": "VASP 6.6.1 and BoltzTraP2 26.3.1", "known_error": "In our only tests with gaps over 1 eV in r²SCAN, on three oxides and TiCoSb, whose gaps reach 2.2 eV, it fell short of all 14 measured coefficients, typically by a third."}, "notes": ["The bands are VASP's, with its own PAW files, since our DFT code can't give spin–orbit coupling with the PAW files that we made to hold 4f in the core. So their gap without the coupling can differ from the ground state's.", "BoltzTraP2 interpolated the bands from 36 k-points that symmetry leaves distinct, and misses further points near the edges by about 2 meV.", "Each mass is that of one parabolic band with as many electrons and the same conductivity or Seebeck coefficient.", "While one sign of carrier conducts, the coefficient depends on how the relaxation time changes with energy, and not on its length. The second set of values has scattering in proportion to the density of states, which in doped crystals missed measurements by more, nearly always falling short, and sometimes had the wrong sign.", "The highest power factor is sought among the dopings of 10¹⁷ to 10²¹ per cm³ that give the coefficient the carriers' own sign, and leave the Fermi level within 0.5 eV of the gap.", "Doping only moves the Fermi level in the static crystal's bands, which is crude at 10²¹ per cm³. Phonon drag and polarons are left out, and whether the crystal can be so doped or so heated isn't calculated.", "The remaining notes are on the crystal's structure and ground state.", "Er is calculated as trivalent, with its 4f electrons held in the core, so their moment and levels are left out. Its PAW file is pslibrary's, regenerated with an added f projector that was set by agreement with VASP.", "The gap in r²SCAN is usually too narrow, but the 4f levels that are left out, above all Pr's and Tb's, can really lie inside a wide gap, and make the real one narrower still."], "caution": "Some of these results are doubtful; see the notes after them.", "values": {"net_doping_per_cm3": [1e+18, 1e+19, 1e+20, 1e+21], "seebeck_coefficient_microvolt_per_K": {"300 K": [-392, -202, -63, null], "600 K": [-482, -287, -116, null], "900 K": [-536, -339, -157, null]}, "seebeck_coefficient_with_scattering_by_density_of_states_microvolt_per_K": {"300 K": [-343, -160, -40, null], "600 K": [-434, -240, -80, null], "900 K": [-485, -290, -114, null]}, "conductivity_over_relaxation_time_1e18_per_ohm_m_s": {"300 K": [0.061, 0.61, 5.8, null], "600 K": [0.059, 0.59, 5.7, null], "900 K": [0.058, 0.58, 5.6, null]}, "fermi_level_above_the_conduction_band_bottom_eV": {"300 K": [-0.05, 0.02, 0.17, null], "600 K": [-0.16, -0.03, 0.15, null], "900 K": [-0.29, -0.1, 0.13, null]}, "conductivity_mass_in_electron_masses": {"300 K": [0.46, 0.46, 0.48, null], "600 K": [0.47, 0.48, 0.49, null], "900 K": [0.49, 0.49, 0.5, null]}, "seebeck_mass_in_electron_masses": {"300 K": [0.45, 0.46, 0.46, null], "600 K": [0.46, 0.46, 0.46, null], "900 K": [0.46, 0.46, 0.47, null]}, "highest_power_factor_over_relaxation_time_1e10_W_per_m_K2_s": {"300 K": 2.8, "600 K": 7.7, "900 K": 14}, "doping_at_that_power_factor_per_cm3": {"300 K": 3e+19, "600 K": 7e+19, "900 K": 1e+20}, "seebeck_coefficient_at_that_power_factor_microvolt_per_K": {"300 K": -129, "600 K": -135, "900 K": -134}, "gap_of_these_bands_eV": 8.06}, "structure": {"cell": {"a": 8.986}, "sites": [["Cs", "8c", 0.25, 0.25, 0.25], ["Na", "4a", 0, 0, 0], ["Er", "4b", 0.5, 0.5, 0.5], ["F", "24e", 0.2608, 0, 0]], "relaxed_in": "r²SCAN", "starting_structure": "a calculated one from the Materials Project"}, "ground_state": {"method": "r²SCAN", "program": "our DFT code", "energy_above_hull_meV_per_atom": 0, "magnetic_order_without_4f_moments": "none"}, "notes_on_the_results": {"notes": ["The bands have a gap of 8.06 eV, against a gap of 8.10 eV without spin–orbit coupling. The 4f electrons of Er are held in the core. That leaves out their moments, which would scatter the carriers, and their levels, which may lie in the gap and trap them.", "Within 0.3 eV of their bottom, the conduction bands have minima at Γ (one valley).", "A null Seebeck coefficient at one doping is where the Fermi level would lie over 0.5 eV beyond the gap, which wasn't calculated."]}, "run_times": {"this_property": ["VASP, r²SCAN single point, 2 runs (10 atoms): 79 s (3×3×3 k-mesh, light settings) and 2.5 min (5×5×5 k-mesh) on 4 vCPUs.", "VASP, r²SCAN single point with band energies (10 atoms, 4×4×4 k-mesh, bands at 34 k-points): 6.2 min on 4 vCPUs (Intel Xeon).", "VASP, r²SCAN+SOC single point with band energies, 3 runs (10 atoms, 4×4×4 k-mesh): from 10 min (bands at 34 k-points) to 17 min (bands at 10 k-points) on 16 vCPUs, summing to 40 min.", "BoltzTraP2, band interpolation and Boltzmann transport (10 atoms, 18 bands, 36 irreducible k-points): 11 s on 4 vCPUs (Intel Xeon).", "BoltzTraP2, band interpolation and search for valleys (10 atoms, 18 bands, 36 irreducible k-points): 4 s on 4 vCPUs (Intel Xeon).", "Together these used 11 vCPU-hours."]}}